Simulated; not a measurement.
{"formula": "CaLa3Rh2Si6", "space_group": "P6/mmm", "property": "Bader charges", "method": {"name": "r²SCAN, with Bader's analysis of the density", "program": "our DFT code", "known_error": "In our tests on over 100 crystals, our DFT code's and VASP's mean charges of an element differed by 0.01 e in the median, and by about 0.3 e at most, in perchlorates, where our DFT code's match a calculation with all the electrons."}, "notes": ["A Bader charge is not an oxidation state: in a salt it's usually smaller, and in an alloy it also counts how the atoms share the space.", "Our own script averages the atoms' charges, and gives any maximum of the density on a bond between two like atoms of a non-metal or metalloid to those atoms.", "Electrons between the atoms, as in an electride, count as an atom's unless the density has a maximum there."], "structure": {"cell": {"a": 8.271, "c": 4.341}, "sites": [["Ca", "1a", 0, 0, 0], ["La", "3f", 0.5, 0, 0], ["Rh", "2d", "1/3", "2/3", 0.5], ["Si", "6m", 0.1662, 0.3324, 0.5]], "relaxed_in": "r²SCAN", "starting_structure": "a calculated one, made by putting other elements into a structure from the Materials Project or the Crystallography Open Database and relaxing it with the learned potential PET-OMat"}, "values": {"mean_charges_e": {"Ca": 1.38, "La": 1.56, "Rh": -1.26, "Si": -0.59}, "mean_basin_volumes_Å3": {"Ca": 14.0, "La": 21.7, "Rh": 23.6, "Si": 21.8}}, "ground_state": {"method": "r²SCAN", "program": "our DFT code", "energy_above_hull_meV_per_atom": 28, "magnetic_order": "none"}, "run_times": {"this_property": ["Our DFT code, r²SCAN single point with Bader charges (12 atoms, 432 k-points): 21 s on 4 vCPUs (AMD EPYC)."]}}